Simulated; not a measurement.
{"material": "amorphous Ga₂Hf₂O₇ on GaN", "family": "amorphous insulators on GaN and silicon carbide", "design": {"channel": "GaN", "host": "Hf", "guest": "Ga", "share": 0.5, "nitrogen": 0}, "what": "one periodic stack of amorphous Ga₂Hf₂O₇ and GaN(0001), with two interfaces", "formula": "Ga140Hf20H18N120O79", "method": "Quenched from the melt with the learned potential PET-MAD, and partly relaxed in r²SCAN with the channel's inner planes held. The barriers use this stack's line-up, HSE06 edges for the channel, and dielectric-dependent PBE0 edges for the vibrating glass. The channel is two mirrored halves, whose backs are capped with hydrogen and face each other across a gap.", "check_against_measurements": {"summary": "Barriers for holes were compared with 18 photoemission values from three groups, mostly of simple oxides on GaN. A change of insulator within one group's values was 0.63 eV off, against 1.03 eV for predicting no change, but among the metal oxides alone it was hardly better than predicting no change. Barriers for electrons failed the same check (1.6 eV off, no better than no change), and oxynitrides, the interface's own dipole and the other properties are unchecked.", "properties": {"barrier for holes": {"bar": "missed, with an error in a change of 0.63 eV, where 0.5 was allowed and predicting no change gives 1.03", "least_change_taken_as_resolved": "0.65 eV"}}, "failed": {"barrier for electrons": "an error in a change of 1.63 eV, against a bar of 0.50 and 1.60 for predicting no change"}}, "known_limit": "Against 12 measured cases on GaN and SiC, ten of this method's conduction edges were within about 0.8 eV, as often high as low. MgO's was about 3 eV too low, and that of an oxide of Al and Ti 1.5 eV too high. So a change in the barrier for electrons between insulators was no better than predicting none.", "caveats": ["By our own rule, a cell is partly crystallised if its cations' strongest Bragg peak is over half a perfect crystal's. Glassy ones have 0.15 to 0.4 of it, and some lie between.", "The hybrid's gaps of these glasses can miss those of real films by about 2 eV either way. Silica's is 9.9 eV against a measured 8.9 (Afanas'ev and Stesmans, 2000), and MgO's barriers on GaN are 2.3 eV for holes and 0.1 for electrons, against a measured 1.2 and 2.8 (Supardan and colleagues, 2019)."], "against_photoemission": "This very pair wasn't compared. In the check's Ga₂O₃ on GaN, the insulator's conduction edge over the channel's valence edge is 0.38 eV below one group's measured value, and the barrier for holes is within 0.1 eV of one group's measured value. In the check's HfO₂ on GaN, the barrier for holes is 0.31 eV above the median of 2 series of measurements (whose values span 1.3 eV). This design may miss by another amount.", "quench_ps": 13.8, "partly_crystallised": false, "strongest_bragg_peak_of_the_cations": 0.283, "barriers_ev": {"electrons": 1.6, "holes": 0.844}, "r2scan_gap_at_one_k_point_ev": 2.061, "largest_force_left_ev_angstrom": 0.039, "structure_from_learned_potential": {"lattice_angstrom": [[9.567, 5.524, 0.0], [-9.567, 5.524, 0.0], [0.0, 0.0, 44.687]], "sites_fractional": [["Ga", 0.0014, 0.503, 0.6305], ["Ga", 0.1661, 0.8353, 0.6298], ["Ga", 1.0, 0.0059, 0.6285], ["Ga", 0.1681, 0.3401, 0.6274], ["Ga", 0.3319, 0.6667, 0.6248], ["Ga", 0.334, 0.1682, 0.6259], ["Ga", 0.5014, 0.5032, 0.6264], ["Ga", 0.6671, 0.8313, 0.6254], ["Ga", 0.5056, 0.0041, 0.6287], ["Ga", 0.6619, 0.3362, 0.6287], ["Ga", 0.8283, 0.6656, 0.6311], ["Ga", 0.8347, 0.1704, 0.63], ["N", 0.1631, 0.6689, 0.6143], ["N", 0.3344, 0.999, 0.6145], ["N", 0.167, 0.1711, 0.6134], ["N", 0.3344, 0.5016, 0.6124], ["N", 0.5001, 0.8353, 0.6127], ["N", 0.4986, 0.3345, 0.6125], ["N", 0.6691, 0.6662, 0.6123], ["N", 0.8333, 0.0035, 0.6142], ["N", 0.6695, 0.1726, 0.6148], ["N", 0.8344, 0.5015, 0.6156], ["N", 0.9975, 0.8348, 0.616], ["N", 0.9988, 0.3373, 0.6142], ["Ga", 0.165, 0.6667, 0.57], ["Ga", 0.3335, 0.999, 0.5702], ["Ga", 0.1665, 0.1674, 0.5697], ["Ga", 0.3335, 0.4996, 0.5691], ["Ga", 0.5002, 0.8341, 0.5693], ["Ga", 0.5003, 0.3335, 0.5692], ["Ga", 0.6676, 0.6663, 0.5693], ["Ga", 0.8339, 0.0012, 0.57], ["Ga", 0.6674, 0.1677, 0.5705], ["Ga", 0.8338, 0.5005, 0.571], ["Ga", 0.9991, 0.833, 0.571], ["Ga", 0.9993, 0.3341, 0.5703], ["N", 0.0, 0.5, 0.5554], ["N", 0.1667, 0.8333, 0.5554], ["N", 0.0, 0.0, 0.5554], ["N", 0.1667, 0.3333, 0.5554], ["N", 0.3333, 0.6667, 0.5554], ["N", 0.3333, 0.1667, 0.5554], ["N", 0.5, 0.5, 0.5554], ["N", 0.6667, 0.8333, 0.5554], ["N", 0.5, 0.0, 0.5554], ["N", 0.6667, 0.3333, 0.5554], ["N", 0.8333, 0.6667, 0.5554], ["N", 0.8333, 0.1667, 0.5554], ["Ga", 0.0, 0.5, 0.5116], ["Ga", 0.1667, 0.8333, 0.5116], ["Ga", 0.0, 0.0, 0.5116], ["Ga", 0.1667, 0.3333, 0.5116], ["Ga", 0.3333, 0.6667, 0.5116], ["Ga", 0.3333, 0.1667, 0.5116], ["Ga", 0.5, 0.5, 0.5116], ["Ga", 0.6667, 0.8333, 0.5116], ["Ga", 0.5, 0.0, 0.5116], ["Ga", 0.6667, 0.3333, 0.5116], ["Ga", 0.8333, 0.6667, 0.5116], ["Ga", 0.8333, 0.1667, 0.5116], ["N", 0.1667, 0.6667, 0.4973], ["N", 0.3333, 1.0, 0.4973], ["N", 0.1667, 0.1667, 0.4973], ["N", 0.3333, 0.5, 0.4973], ["N", 0.5, 0.8333, 0.4973], ["N", 0.5, 0.3333, 0.4973], ["N", 0.6667, 0.6667, 0.4973], ["N", 0.8333, 1.0, 0.4973], ["N", 0.6667, 0.1667, 0.4973], ["N", 0.8333, 0.5, 0.4973], ["N", 0.0, 0.8333, 0.4973], ["N", 1.0, 0.3333, 0.4973], ["Ga", 0.1667, 0.6667, 0.4535], ["Ga", 0.3333, 1.0, 0.4535], ["Ga", 0.1667, 0.1667, 0.4535], ["Ga", 0.3333, 0.5, 0.4535], ["Ga", 0.5, 0.8333, 0.4535], ["Ga", 0.5, 0.3333, 0.4535], ["Ga", 0.6667, 0.6667, 0.4535], ["Ga", 0.8333, 1.0, 0.4535], ["Ga", 0.6667, 0.1667, 0.4535], ["Ga", 0.8333, 0.5, 0.4535], ["Ga", 0.0, 0.8333, 0.4535], ["Ga", 1.0, 0.3333, 0.4535], ["N", 0.0, 0.5, 0.4392], ["N", 0.1667, 0.8333, 0.4392], ["N", 0.0, 0.0, 0.4392], ["N", 0.1667, 0.3333, 0.4392], ["N", 0.3333, 0.6667, 0.4392], ["N", 0.3333, 0.1667, 0.4392], ["N", 0.5, 0.5, 0.4392], ["N", 0.6667, 0.8333, 0.4392], ["N", 0.5, 0.0, 0.4392], ["N", 0.6667, 0.3333, 0.4392], ["N", 0.8333, 0.6667, 0.4392], ["N", 0.8333, 0.1667, 0.4392], ["Ga", 0.0, 0.5, 0.3954], ["Ga", 0.1667, 0.8333, 0.3954], ["Ga", 0.0, 0.0, 0.3954], ["Ga", 0.1667, 0.3333, 0.3954], ["Ga", 0.3333, 0.6667, 0.3954], ["Ga", 0.3333, 0.1667, 0.3954], ["Ga", 0.5, 0.5, 0.3954], ["Ga", 0.6667, 0.8333, 0.3954], ["Ga", 0.5, 0.0, 0.3954], ["Ga", 0.6667, 0.3333, 0.3954], ["Ga", 0.8333, 0.6667, 0.3954], ["Ga", 0.8333, 0.1667, 0.3954], ["N", 0.1667, 0.6667, 0.3811], ["N", 0.3333, 1.0, 0.3811], ["N", 0.1667, 0.1667, 0.3811], ["N", 0.3333, 0.5, 0.3811], ["N", 0.5, 0.8333, 0.3811], ["N", 0.5, 0.3333, 0.3811], ["N", 0.6667, 0.6667, 0.3811], ["N", 0.8333, 1.0, 0.3811], ["N", 0.6667, 0.1667, 0.3811], ["N", 0.8333, 0.5, 0.3811], ["N", 0.0, 0.8333, 0.3811], ["N", 1.0, 0.3333, 0.3811], ["H", 0.3333, 1.0, 0.3582], ["H", 0.1667, 0.1667, 0.3582], ["H", 0.3333, 0.5, 0.3582], ["H", 0.5, 0.8333, 0.3582], ["H", 0.6667, 0.6667, 0.3582], ["H", 0.6667, 0.1667, 0.3582], ["H", 0.8333, 0.5, 0.3582], ["H", 0.0, 0.8333, 0.3582], ["H", 1.0, 0.3333, 0.3582], ["Ga", 0.0044, 0.5001, 0.0004], ["Ga", 0.1668, 0.8309, 0.0018], ["Ga", 0.0044, 0.9977, 0.0011], ["Ga", 0.1659, 0.3333, 0.9991], ["Ga", 0.331, 0.6668, 0.0013], ["Ga", 0.336, 0.1631, 0.9976], ["Ga", 0.4993, 0.4979, 0.9997], ["Ga", 0.6672, 0.8255, 0.0022], ["Ga", 0.5005, 0.9951, 0.9997], ["Ga", 0.6677, 0.3292, 0.9994], ["Ga", 0.8308, 0.6606, 0.999], ["Ga", 0.8409, 0.1682, 1.0], ["N", 0.1668, 0.6661, 0.0156], ["N", 0.3353, 0.9992, 0.0144], ["N", 0.1716, 0.1677, 0.013], ["N", 0.3335, 0.4997, 0.0142], ["N", 0.5013, 0.8306, 0.0143], ["N", 0.4995, 0.3299, 0.0128], ["N", 0.6661, 0.6594, 0.0153], ["N", 0.8352, 0.9967, 0.0144], ["N", 0.6691, 0.1624, 0.0135], ["N", 0.834, 0.4958, 0.0138], ["N", 0.9972, 0.8275, 0.0145], ["N", 0.003, 0.3348, 0.0151], ["Ga", 0.1664, 0.6663, 0.0588], ["Ga", 0.3339, 0.0006, 0.058], ["Ga", 0.1681, 0.1675, 0.0575], ["Ga", 0.3334, 0.4998, 0.0579], ["Ga", 0.5001, 0.8333, 0.0583], ["Ga", 0.4998, 0.3327, 0.0574], ["Ga", 0.6668, 0.6652, 0.0585], ["Ga", 0.8338, 0.0, 0.0581], ["Ga", 0.6673, 0.1662, 0.0576], ["Ga", 0.8335, 0.4995, 0.0577], ["Ga", 0.999, 0.832, 0.0582], ["Ga", 0.0007, 0.3338, 0.0583], ["N", 0.0, 0.5, 0.0724], ["N", 0.1667, 0.8333, 0.0724], ["N", 0.0, 0.0, 0.0724], ["N", 0.1667, 0.3333, 0.0724], ["N", 0.3333, 0.6667, 0.0724], ["N", 0.3333, 0.1667, 0.0724], ["N", 0.5, 0.5, 0.0724], ["N", 0.6667, 0.8333, 0.0724], ["N", 0.5, 0.0, 0.0724], ["N", 0.6667, 0.3333, 0.0724], ["N", 0.8333, 0.6667, 0.0724], ["N", 0.8333, 0.1667, 0.0724], ["Ga", 0.0, 0.5, 0.1162], ["Ga", 0.1667, 0.8333, 0.1162], ["Ga", 0.0, 0.0, 0.1162], ["Ga", 0.1667, 0.3333, 0.1162], ["Ga", 0.3333, 0.6667, 0.1162], ["Ga", 0.3333, 0.1667, 0.1162], ["Ga", 0.5, 0.5, 0.1162], ["Ga", 0.6667, 0.8333, 0.1162], ["Ga", 0.5, 0.0, 0.1162], ["Ga", 0.6667, 0.3333, 0.1162], ["Ga", 0.8333, 0.6667, 0.1162], ["Ga", 0.8333, 0.1667, 0.1162], ["N", 0.1667, 0.6667, 0.1306], ["N", 0.3333, 1.0, 0.1306], ["N", 0.1667, 0.1667, 0.1306], ["N", 0.3333, 0.5, 0.1306], ["N", 0.5, 0.8333, 0.1306], ["N", 0.5, 0.3333, 0.1306], ["N", 0.6667, 0.6667, 0.1306], ["N", 0.8333, 1.0, 0.1306], ["N", 0.6667, 0.1667, 0.1306], ["N", 0.8333, 0.5, 0.1306], ["N", 0.0, 0.8333, 0.1306], ["N", 1.0, 0.3333, 0.1306], ["Ga", 0.1667, 0.6667, 0.1744], ["Ga", 0.3333, 1.0, 0.1744], ["Ga", 0.1667, 0.1667, 0.1744], ["Ga", 0.3333, 0.5, 0.1744], ["Ga", 0.5, 0.8333, 0.1744], ["Ga", 0.5, 0.3333, 0.1744], ["Ga", 0.6667, 0.6667, 0.1744], ["Ga", 0.8333, 1.0, 0.1744], ["Ga", 0.6667, 0.1667, 0.1744], ["Ga", 0.8333, 0.5, 0.1744], ["Ga", 0.0, 0.8333, 0.1744], ["Ga", 1.0, 0.3333, 0.1744], ["N", 0.0, 0.5, 0.1887], ["N", 0.1667, 0.8333, 0.1887], ["N", 0.0, 0.0, 0.1887], ["N", 0.1667, 0.3333, 0.1887], ["N", 0.3333, 0.6667, 0.1887], ["N", 0.3333, 0.1667, 0.1887], ["N", 0.5, 0.5, 0.1887], ["N", 0.6667, 0.8333, 0.1887], ["N", 0.5, 0.0, 0.1887], ["N", 0.6667, 0.3333, 0.1887], ["N", 0.8333, 0.6667, 0.1887], ["N", 0.8333, 0.1667, 0.1887], ["Ga", 0.0, 0.5, 0.2325], ["Ga", 0.1667, 0.8333, 0.2325], ["Ga", 0.0, 0.0, 0.2325], ["Ga", 0.1667, 0.3333, 0.2325], ["Ga", 0.3333, 0.6667, 0.2325], ["Ga", 0.3333, 0.1667, 0.2325], ["Ga", 0.5, 0.5, 0.2325], ["Ga", 0.6667, 0.8333, 0.2325], ["Ga", 0.5, 0.0, 0.2325], ["Ga", 0.6667, 0.3333, 0.2325], ["Ga", 0.8333, 0.6667, 0.2325], ["Ga", 0.8333, 0.1667, 0.2325], ["N", 0.1667, 0.6667, 0.2468], ["N", 0.3333, 1.0, 0.2468], ["N", 0.1667, 0.1667, 0.2468], ["N", 0.3333, 0.5, 0.2468], ["N", 0.5, 0.8333, 0.2468], ["N", 0.5, 0.3333, 0.2468], ["N", 0.6667, 0.6667, 0.2468], ["N", 0.8333, 1.0, 0.2468], ["N", 0.6667, 0.1667, 0.2468], ["N", 0.8333, 0.5, 0.2468], ["N", 0.0, 0.8333, 0.2468], ["N", 1.0, 0.3333, 0.2468], ["H", 0.3333, 1.0, 0.2696], ["H", 0.1667, 0.1667, 0.2696], ["H", 0.3333, 0.5, 0.2696], ["H", 0.5, 0.8333, 0.2696], ["H", 0.6667, 0.6667, 0.2696], ["H", 0.6667, 0.1667, 0.2696], ["H", 0.8333, 0.5, 0.2696], ["H", 0.0, 0.8333, 0.2696], ["H", 1.0, 0.3333, 0.2696], ["O", 0.1418, 0.9399, 0.9016], ["O", 0.3225, 0.7827, 0.7918], ["O", 0.946, 0.9758, 0.7735], ["Hf", 0.3461, 0.9698, 0.8089], ["Ga", 0.6491, 0.477, 0.7654], ["Hf", 0.7953, 0.2671, 0.807], ["O", 0.8299, 0.0981, 0.8108], ["O", 0.9539, 0.6485, 0.7259], ["Hf", 0.2999, 0.4397, 0.7544], ["O", 0.3288, 0.6716, 0.6663], ["O", 0.9813, 0.3994, 0.8183], ["O", 0.1644, 0.9657, 0.7915], ["Ga", 0.3952, 0.5577, 0.8753], ["Ga", 0.0505, 0.8125, 0.8721], ["O", 0.8975, 0.1711, 0.9611], ["O", 0.1796, 0.814, 0.8462], ["O", 0.0143, 0.5243, 0.6746], ["Hf", 0.9185, 0.8045, 0.748], ["O", 0.4256, 0.1776, 0.7876], ["O", 0.3406, 0.1344, 0.9547], ["O", 0.5652, 0.1571, 0.8999], ["O", 0.0186, 0.9912, 0.9594], ["O", 0.4582, 0.2112, 0.7296], ["O", 0.7586, 0.6666, 0.7738], ["Ga", 0.8185, 0.0444, 0.7664], ["O", 0.225, 0.4568, 0.7976], ["O", 0.1421, 0.1934, 0.8236], ["Ga", 0.7351, 0.1263, 0.7034], ["Ga", 0.3048, 0.7857, 0.8669], ["Ga", 0.496, 0.8234, 0.6803], ["O", 0.6403, 0.3477, 0.6699], ["O", 0.797, 0.6359, 0.672], ["O", 0.2616, 0.2589, 0.7727], ["Hf", 0.8469, 0.4901, 0.932], ["O", 0.3169, 0.6759, 0.9591], ["O", 0.1805, 0.3654, 0.9584], ["Ga", 0.3399, 0.5287, 0.9421], ["Hf", 0.7702, 0.1474, 0.8871], ["Ga", 0.3254, 0.6373, 0.81], ["O", 0.701, 0.3572, 0.7799], ["O", 0.6632, 0.3138, 0.958], ["O", 0.4898, 0.5138, 0.9582], ["Hf", 0.819, 0.4812, 0.6968], ["Hf", 0.118, 0.3547, 0.8379], ["Ga", 0.1298, 0.7613, 0.7092], ["O", 0.5085, 0.4743, 0.7898], ["O", 0.4271, 0.6415, 0.7668], ["O", 0.2532, 0.7062, 0.7201], ["O", 0.9458, 0.1213, 0.9076], ["O", 0.7245, 0.967, 0.864], ["O", 0.4554, 0.925, 0.846], ["O", 0.8772, 0.0996, 0.7249], ["O", 0.0294, 0.045, 0.6698], ["Hf", 0.0437, 0.2074, 0.6982], ["Hf", 0.8416, 0.9848, 0.9398], ["O", 0.5046, 0.7144, 0.8233], ["O", 0.4374, 0.4677, 0.7217], ["Hf", 0.6564, 0.6488, 0.9285], ["O", 0.146, 0.4049, 0.7235], ["O", 0.5677, 0.0632, 0.7992], ["O", 0.1278, 0.921, 0.7262], ["O", 0.6821, 0.8117, 0.9612], ["Hf", 0.4689, 0.3311, 0.6947], ["Hf", 0.0395, 0.3173, 0.9216], ["O", 0.0186, 0.5194, 0.9589], ["Ga", 0.6825, 0.5177, 0.8676], ["Hf", 0.6272, 0.6555, 0.6986], ["Hf", 0.2712, 0.0974, 0.7536], ["Ga", 0.0389, 0.0089, 0.8114], ["O", 0.5708, 0.3656, 0.8462], ["O", 0.4903, 0.9876, 0.9579], ["O", 0.6373, 0.8802, 0.7746], ["O", 0.5014, 0.4981, 0.6675], ["O", 0.8088, 0.8255, 0.91], ["Hf", 0.6297, 0.9357, 0.8225], ["Hf", 0.3691, 0.2932, 0.817], ["O", 0.9953, 0.9329, 0.8495], ["O", 0.6895, 0.4929, 0.9088], ["O", 0.7993, 0.6242, 0.9582], ["O", 0.8567, 0.3212, 0.9165], ["Ga", 0.1643, 0.9798, 0.9398], ["O", 0.322, 0.8009, 0.9083], ["O", 0.1643, 0.8311, 0.9605], ["O", 0.7016, 0.203, 0.8498], ["O", 0.7478, 0.2928, 0.7162], ["O", 0.4884, 0.6855, 0.9173], ["O", 0.5948, 0.6242, 0.8764], ["O", 0.5835, 0.0105, 0.7282], ["O", 0.8559, 0.6727, 0.8623], ["Ga", 0.1663, 0.6967, 0.9359], ["O", 0.2738, 0.6086, 0.8542], ["O", 0.1606, 0.3681, 0.6682], ["O", 0.0165, 0.6368, 0.9091], ["O", 0.6676, 0.494, 0.7221], ["O", 0.8619, 0.1787, 0.6714], ["Ga", 0.6082, 0.6928, 0.7911], ["O", 0.7485, 0.8195, 0.8195], ["Hf", 0.4383, 0.8219, 0.7494], ["Ga", 0.1718, 0.0254, 0.687], ["Ga", 0.5167, 0.1557, 0.9396], ["O", 0.1635, 0.8583, 0.6723], ["O", 0.5437, 0.999, 0.6692], ["Ga", 0.4902, 0.8532, 0.9296], ["O", 0.9955, 0.3036, 0.8739], ["O", 0.2005, 0.1749, 0.7154], ["O", 0.6733, 0.9946, 0.9199], ["O", 0.2472, 0.4584, 0.9059], ["O", 0.7987, 0.8059, 0.7192], ["O", 0.5145, 0.7468, 0.7151], ["O", 0.3363, 0.166, 0.6678], ["Ga", 0.187, 0.5344, 0.6911], ["Ga", 0.5279, 0.1876, 0.861], ["O", 0.3311, 0.4053, 0.8496], ["Hf", 0.5836, 0.1616, 0.7564], ["Hf", 0.7942, 0.826, 0.8617], ["O", 0.3611, 0.1205, 0.8414], ["O", 0.6423, 0.7964, 0.6657], ["O", 0.3726, 0.9732, 0.7577], ["O", 0.7846, 0.1939, 0.7651]]}, "structure_after_r2scan": {"lattice_angstrom": [[9.567, 5.524, 0.0], [-9.567, 5.524, 0.0], [0.0, 0.0, 44.687]], "sites_fractional": [["Ga", 0.0007, 0.5027, 0.6304], ["Ga", 0.1656, 0.8356, 0.6299], ["Ga", 0.9994, 0.0061, 0.6285], ["Ga", 0.1673, 0.3399, 0.6274], ["Ga", 0.3317, 0.6668, 0.625], ["Ga", 0.3337, 0.1687, 0.626], ["Ga", 0.5012, 0.5035, 0.6265], ["Ga", 0.6663, 0.8312, 0.6255], ["Ga", 0.5042, 0.0037, 0.6283], ["Ga", 0.6616, 0.3363, 0.6288], ["Ga", 0.8281, 0.6657, 0.6308], ["Ga", 0.8337, 0.1704, 0.6299], ["N", 0.1629, 0.6691, 0.6143], ["N", 0.3335, 0.9994, 0.6143], ["N", 0.1668, 0.1713, 0.6134], ["N", 0.3341, 0.5018, 0.6124], ["N", 0.4995, 0.835, 0.6125], ["N", 0.4983, 0.3349, 0.6125], ["N", 0.6685, 0.6664, 0.6122], ["N", 0.8326, 0.0035, 0.6142], ["N", 0.6687, 0.1725, 0.6146], ["N", 0.8341, 0.5015, 0.6154], ["N", 0.9976, 0.8355, 0.6158], ["N", 0.9982, 0.3371, 0.614], ["Ga", 0.165, 0.6668, 0.5702], ["Ga", 0.3333, 0.9992, 0.5702], ["Ga", 0.1666, 0.1675, 0.5698], ["Ga", 0.3335, 0.4997, 0.5692], ["Ga", 0.5001, 0.834, 0.5693], ["Ga", 0.5003, 0.3336, 0.5694], ["Ga", 0.6675, 0.6663, 0.5694], ["Ga", 0.8338, 0.0012, 0.5702], ["Ga", 0.6675, 0.1679, 0.5705], ["Ga", 0.8338, 0.5004, 0.571], ["Ga", 0.9991, 0.8331, 0.5711], ["Ga", 0.9993, 0.3341, 0.5704], ["N", 0.0, 0.5, 0.5554], ["N", 0.1667, 0.8333, 0.5554], ["N", 0.0, 0.0, 0.5554], ["N", 0.1667, 0.3333, 0.5554], ["N", 0.3333, 0.6667, 0.5554], ["N", 0.3333, 0.1667, 0.5554], ["N", 0.5, 0.5, 0.5554], ["N", 0.6667, 0.8333, 0.5554], ["N", 0.5, 0.0, 0.5554], ["N", 0.6667, 0.3333, 0.5554], ["N", 0.8333, 0.6667, 0.5554], ["N", 0.8333, 0.1667, 0.5554], ["Ga", 0.0, 0.5, 0.5116], ["Ga", 0.1667, 0.8333, 0.5116], ["Ga", 0.0, 0.0, 0.5116], ["Ga", 0.1667, 0.3333, 0.5116], ["Ga", 0.3333, 0.6667, 0.5116], ["Ga", 0.3333, 0.1667, 0.5116], ["Ga", 0.5, 0.5, 0.5116], ["Ga", 0.6667, 0.8333, 0.5116], ["Ga", 0.5, 0.0, 0.5116], ["Ga", 0.6667, 0.3333, 0.5116], ["Ga", 0.8333, 0.6667, 0.5116], ["Ga", 0.8333, 0.1667, 0.5116], ["N", 0.1667, 0.6667, 0.4973], ["N", 0.3333, 1.0, 0.4973], ["N", 0.1667, 0.1667, 0.4973], ["N", 0.3333, 0.5, 0.4973], ["N", 0.5, 0.8333, 0.4973], ["N", 0.5, 0.3333, 0.4973], ["N", 0.6667, 0.6667, 0.4973], ["N", 0.8333, 1.0, 0.4973], ["N", 0.6667, 0.1667, 0.4973], ["N", 0.8333, 0.5, 0.4973], ["N", 0.0, 0.8333, 0.4973], ["N", 1.0, 0.3333, 0.4973], ["Ga", 0.1667, 0.6667, 0.4535], ["Ga", 0.3333, 1.0, 0.4535], ["Ga", 0.1667, 0.1667, 0.4535], ["Ga", 0.3333, 0.5, 0.4535], ["Ga", 0.5, 0.8333, 0.4535], ["Ga", 0.5, 0.3333, 0.4535], ["Ga", 0.6667, 0.6667, 0.4535], ["Ga", 0.8333, 1.0, 0.4535], ["Ga", 0.6667, 0.1667, 0.4535], ["Ga", 0.8333, 0.5, 0.4535], ["Ga", 0.0, 0.8333, 0.4535], ["Ga", 1.0, 0.3333, 0.4535], ["N", 0.0, 0.5, 0.4392], ["N", 0.1667, 0.8333, 0.4392], ["N", 0.0, 0.0, 0.4392], ["N", 0.1667, 0.3333, 0.4392], ["N", 0.3333, 0.6667, 0.4392], ["N", 0.3333, 0.1667, 0.4392], ["N", 0.5, 0.5, 0.4392], ["N", 0.6667, 0.8333, 0.4392], ["N", 0.5, 0.0, 0.4392], ["N", 0.6667, 0.3333, 0.4392], ["N", 0.8333, 0.6667, 0.4392], ["N", 0.8333, 0.1667, 0.4392], ["Ga", 0.0, 0.5, 0.3954], ["Ga", 0.1667, 0.8333, 0.3954], ["Ga", 0.0, 0.0, 0.3954], ["Ga", 0.1667, 0.3333, 0.3954], ["Ga", 0.3333, 0.6667, 0.3954], ["Ga", 0.3333, 0.1667, 0.3954], ["Ga", 0.5, 0.5, 0.3954], ["Ga", 0.6667, 0.8333, 0.3954], ["Ga", 0.5, 0.0, 0.3954], ["Ga", 0.6667, 0.3333, 0.3954], ["Ga", 0.8333, 0.6667, 0.3954], ["Ga", 0.8333, 0.1667, 0.3954], ["N", 0.1667, 0.6667, 0.3811], ["N", 0.3333, 1.0, 0.3811], ["N", 0.1667, 0.1667, 0.3811], ["N", 0.3333, 0.5, 0.3811], ["N", 0.5, 0.8333, 0.3811], ["N", 0.5, 0.3333, 0.3811], ["N", 0.6667, 0.6667, 0.3811], ["N", 0.8333, 1.0, 0.3811], ["N", 0.6667, 0.1667, 0.3811], ["N", 0.8333, 0.5, 0.3811], ["N", 0.0, 0.8333, 0.3811], ["N", 1.0, 0.3333, 0.3811], ["H", 0.3333, 1.0, 0.3582], ["H", 0.1667, 0.1667, 0.3582], ["H", 0.3333, 0.5, 0.3582], ["H", 0.5, 0.8333, 0.3582], ["H", 0.6667, 0.6667, 0.3582], ["H", 0.6667, 0.1667, 0.3582], ["H", 0.8333, 0.5, 0.3582], ["H", 0.0, 0.8333, 0.3582], ["H", 1.0, 0.3333, 0.3582], ["Ga", 0.0033, 0.4988, 0.0005], ["Ga", 0.1661, 0.8301, 0.0013], ["Ga", 0.0035, 0.9971, 0.0006], ["Ga", 0.1651, 0.3327, 0.9989], ["Ga", 0.3306, 0.6664, 0.0008], ["Ga", 0.3347, 0.1622, 0.9972], ["Ga", 0.4987, 0.4978, 0.9992], ["Ga", 0.6663, 0.8254, 0.0016], ["Ga", 0.4997, 0.9949, 0.9996], ["Ga", 0.6664, 0.3287, 0.9993], ["Ga", 0.8298, 0.6602, 0.9988], ["Ga", 0.8402, 0.1677, 0.9999], ["N", 0.1666, 0.6658, 0.0154], ["N", 0.3344, 0.9986, 0.0142], ["N", 0.1706, 0.1669, 0.0128], ["N", 0.3331, 0.4996, 0.0139], ["N", 0.5005, 0.8303, 0.0142], ["N", 0.4982, 0.3296, 0.0127], ["N", 0.6654, 0.6594, 0.015], ["N", 0.8348, 0.996, 0.0142], ["N", 0.6685, 0.1622, 0.0134], ["N", 0.833, 0.4954, 0.0137], ["N", 0.9969, 0.8273, 0.0142], ["N", 0.0026, 0.3339, 0.0151], ["Ga", 0.1665, 0.6665, 0.0586], ["Ga", 0.3338, 0.0005, 0.0578], ["Ga", 0.168, 0.1674, 0.0573], ["Ga", 0.3333, 0.4998, 0.0577], ["Ga", 0.5, 0.8332, 0.0581], ["Ga", 0.4994, 0.3327, 0.0572], ["Ga", 0.6667, 0.6652, 0.0582], ["Ga", 0.8337, 0.9998, 0.058], ["Ga", 0.6672, 0.1662, 0.0575], ["Ga", 0.8332, 0.4995, 0.0576], ["Ga", 0.9989, 0.832, 0.0579], ["Ga", 0.0006, 0.3337, 0.0582], ["N", 0.0, 0.5, 0.0724], ["N", 0.1667, 0.8333, 0.0724], ["N", 0.0, 0.0, 0.0724], ["N", 0.1667, 0.3333, 0.0724], ["N", 0.3333, 0.6667, 0.0724], ["N", 0.3333, 0.1667, 0.0724], ["N", 0.5, 0.5, 0.0724], ["N", 0.6667, 0.8333, 0.0724], ["N", 0.5, 0.0, 0.0724], ["N", 0.6667, 0.3333, 0.0724], ["N", 0.8333, 0.6667, 0.0724], ["N", 0.8333, 0.1667, 0.0724], ["Ga", 0.0, 0.5, 0.1162], ["Ga", 0.1667, 0.8333, 0.1162], ["Ga", 0.0, 0.0, 0.1162], ["Ga", 0.1667, 0.3333, 0.1162], ["Ga", 0.3333, 0.6667, 0.1162], ["Ga", 0.3333, 0.1667, 0.1162], ["Ga", 0.5, 0.5, 0.1162], ["Ga", 0.6667, 0.8333, 0.1162], ["Ga", 0.5, 0.0, 0.1162], ["Ga", 0.6667, 0.3333, 0.1162], ["Ga", 0.8333, 0.6667, 0.1162], ["Ga", 0.8333, 0.1667, 0.1162], ["N", 0.1667, 0.6667, 0.1306], ["N", 0.3333, 1.0, 0.1306], ["N", 0.1667, 0.1667, 0.1306], ["N", 0.3333, 0.5, 0.1306], ["N", 0.5, 0.8333, 0.1306], ["N", 0.5, 0.3333, 0.1306], ["N", 0.6667, 0.6667, 0.1306], ["N", 0.8333, 1.0, 0.1306], ["N", 0.6667, 0.1667, 0.1306], ["N", 0.8333, 0.5, 0.1306], ["N", 0.0, 0.8333, 0.1306], ["N", 1.0, 0.3333, 0.1306], ["Ga", 0.1667, 0.6667, 0.1744], ["Ga", 0.3333, 1.0, 0.1744], ["Ga", 0.1667, 0.1667, 0.1744], ["Ga", 0.3333, 0.5, 0.1744], ["Ga", 0.5, 0.8333, 0.1744], ["Ga", 0.5, 0.3333, 0.1744], ["Ga", 0.6667, 0.6667, 0.1744], ["Ga", 0.8333, 1.0, 0.1744], ["Ga", 0.6667, 0.1667, 0.1744], ["Ga", 0.8333, 0.5, 0.1744], ["Ga", 0.0, 0.8333, 0.1744], ["Ga", 1.0, 0.3333, 0.1744], ["N", 0.0, 0.5, 0.1887], ["N", 0.1667, 0.8333, 0.1887], ["N", 0.0, 0.0, 0.1887], ["N", 0.1667, 0.3333, 0.1887], ["N", 0.3333, 0.6667, 0.1887], ["N", 0.3333, 0.1667, 0.1887], ["N", 0.5, 0.5, 0.1887], ["N", 0.6667, 0.8333, 0.1887], ["N", 0.5, 0.0, 0.1887], ["N", 0.6667, 0.3333, 0.1887], ["N", 0.8333, 0.6667, 0.1887], ["N", 0.8333, 0.1667, 0.1887], ["Ga", 0.0, 0.5, 0.2325], ["Ga", 0.1667, 0.8333, 0.2325], ["Ga", 0.0, 0.0, 0.2325], ["Ga", 0.1667, 0.3333, 0.2325], ["Ga", 0.3333, 0.6667, 0.2325], ["Ga", 0.3333, 0.1667, 0.2325], ["Ga", 0.5, 0.5, 0.2325], ["Ga", 0.6667, 0.8333, 0.2325], ["Ga", 0.5, 0.0, 0.2325], ["Ga", 0.6667, 0.3333, 0.2325], ["Ga", 0.8333, 0.6667, 0.2325], ["Ga", 0.8333, 0.1667, 0.2325], ["N", 0.1667, 0.6667, 0.2468], ["N", 0.3333, 1.0, 0.2468], ["N", 0.1667, 0.1667, 0.2468], ["N", 0.3333, 0.5, 0.2468], ["N", 0.5, 0.8333, 0.2468], ["N", 0.5, 0.3333, 0.2468], ["N", 0.6667, 0.6667, 0.2468], ["N", 0.8333, 1.0, 0.2468], ["N", 0.6667, 0.1667, 0.2468], ["N", 0.8333, 0.5, 0.2468], ["N", 0.0, 0.8333, 0.2468], ["N", 1.0, 0.3333, 0.2468], ["H", 0.3333, 1.0, 0.2696], ["H", 0.1667, 0.1667, 0.2696], ["H", 0.3333, 0.5, 0.2696], ["H", 0.5, 0.8333, 0.2696], ["H", 0.6667, 0.6667, 0.2696], ["H", 0.6667, 0.1667, 0.2696], ["H", 0.8333, 0.5, 0.2696], ["H", 0.0, 0.8333, 0.2696], ["H", 1.0, 0.3333, 0.2696], ["O", 0.141, 0.938, 0.901], ["O", 0.3203, 0.7872, 0.7915], ["O", 0.9447, 0.9801, 0.7727], ["Hf", 0.3433, 0.9738, 0.8091], ["Ga", 0.6462, 0.4799, 0.7652], ["Hf", 0.7951, 0.2722, 0.8069], ["O", 0.8275, 0.1008, 0.8104], ["O", 0.9526, 0.6526, 0.7257], ["Hf", 0.2983, 0.4432, 0.7547], ["O", 0.3279, 0.6714, 0.6663], ["O", 0.9812, 0.4034, 0.8184], ["O", 0.1629, 0.9727, 0.7916], ["Ga", 0.3966, 0.5648, 0.8753], ["Ga", 0.0515, 0.8259, 0.8694], ["O", 0.8941, 0.1695, 0.961], ["O", 0.1809, 0.821, 0.8449], ["O", 0.012, 0.5243, 0.6742], ["Hf", 0.9159, 0.8071, 0.7476], ["O", 0.4237, 0.181, 0.7876], ["O", 0.3376, 0.1317, 0.9545], ["O", 0.5626, 0.1583, 0.8998], ["O", 0.0162, 0.9899, 0.9588], ["O", 0.4574, 0.2168, 0.73], ["O", 0.7533, 0.6698, 0.7725], ["Ga", 0.8166, 0.0485, 0.7665], ["O", 0.2233, 0.4605, 0.7976], ["O", 0.142, 0.2018, 0.8237], ["Ga", 0.7376, 0.132, 0.7042], ["Ga", 0.3025, 0.7905, 0.8669], ["Ga", 0.4939, 0.8251, 0.6806], ["O", 0.6395, 0.3494, 0.6697], ["O", 0.7966, 0.6362, 0.6714], ["O", 0.2601, 0.2629, 0.7727], ["Hf", 0.8466, 0.4889, 0.9321], ["O", 0.3182, 0.6755, 0.9586], ["O", 0.1791, 0.3635, 0.9581], ["Ga", 0.3376, 0.5254, 0.9416], ["Hf", 0.7664, 0.1488, 0.8869], ["Ga", 0.3202, 0.6411, 0.81], ["O", 0.7, 0.3616, 0.7798], ["O", 0.6593, 0.3128, 0.9579], ["O", 0.4896, 0.5147, 0.9576], ["Hf", 0.8185, 0.4855, 0.6968], ["Hf", 0.1191, 0.3634, 0.8387], ["Ga", 0.129, 0.7652, 0.7094], ["O", 0.5057, 0.4775, 0.7894], ["O", 0.425, 0.645, 0.7666], ["O", 0.2513, 0.7081, 0.7198], ["O", 0.9422, 0.1222, 0.9072], ["O", 0.7224, 0.9703, 0.8633], ["O", 0.4539, 0.9294, 0.8461], ["O", 0.8775, 0.1037, 0.7249], ["O", 0.0291, 0.0476, 0.6695], ["Hf", 0.0435, 0.2104, 0.6982], ["Hf", 0.839, 0.9852, 0.9392], ["O", 0.4997, 0.7182, 0.8231], ["O", 0.4354, 0.4713, 0.7216], ["Hf", 0.657, 0.6487, 0.9278], ["O", 0.1446, 0.4069, 0.7234], ["O", 0.5654, 0.0667, 0.7989], ["O", 0.1268, 0.9244, 0.726], ["O", 0.677, 0.8122, 0.9606], ["Hf", 0.4684, 0.3331, 0.6948], ["Hf", 0.036, 0.3185, 0.9214], ["O", 0.0165, 0.5148, 0.9592], ["Ga", 0.6879, 0.5238, 0.8667], ["Hf", 0.6237, 0.6572, 0.699], ["Hf", 0.2694, 0.1016, 0.7537], ["Ga", 0.0376, 0.0192, 0.8106], ["O", 0.5727, 0.3709, 0.8457], ["O", 0.4902, 0.9872, 0.9578], ["O", 0.6351, 0.8839, 0.7741], ["O", 0.5014, 0.4996, 0.6675], ["O", 0.8079, 0.8264, 0.9097], ["Hf", 0.6258, 0.9386, 0.8222], ["Hf", 0.3684, 0.2984, 0.8172], ["O", 0.9929, 0.9416, 0.8486], ["O", 0.6941, 0.4969, 0.9078], ["O", 0.7976, 0.6244, 0.958], ["O", 0.8512, 0.3185, 0.9167], ["Ga", 0.1615, 0.9772, 0.9394], ["O", 0.3217, 0.8024, 0.9082], ["O", 0.1617, 0.8286, 0.96], ["O", 0.7005, 0.2074, 0.8496], ["O", 0.7482, 0.2978, 0.716], ["O", 0.4852, 0.6818, 0.9158], ["O", 0.5987, 0.6286, 0.8756], ["O", 0.5813, 0.0153, 0.7277], ["O", 0.8603, 0.6802, 0.8609], ["Ga", 0.166, 0.6947, 0.9354], ["O", 0.2699, 0.612, 0.8542], ["O", 0.1589, 0.3693, 0.6679], ["O", 0.0162, 0.6276, 0.9093], ["O", 0.6658, 0.4967, 0.7217], ["O", 0.8599, 0.18, 0.6712], ["Ga", 0.6033, 0.6944, 0.7911], ["O", 0.7437, 0.8188, 0.8192], ["Hf", 0.4378, 0.8266, 0.7495], ["Ga", 0.1707, 0.0275, 0.687], ["Ga", 0.5146, 0.154, 0.9395], ["O", 0.1624, 0.8601, 0.6721], ["O", 0.5378, 0.9974, 0.6685], ["Ga", 0.4883, 0.8504, 0.9296], ["O", 0.9912, 0.3057, 0.874], ["O", 0.1996, 0.1778, 0.7151], ["O", 0.6693, 0.9918, 0.9191], ["O", 0.2429, 0.4583, 0.9054], ["O", 0.8, 0.8089, 0.718], ["O", 0.5144, 0.7516, 0.7153], ["O", 0.3353, 0.1681, 0.6677], ["Ga", 0.1855, 0.5369, 0.6914], ["Ga", 0.5274, 0.1928, 0.861], ["O", 0.3343, 0.4141, 0.8494], ["Hf", 0.5816, 0.1654, 0.7565], ["Hf", 0.7912, 0.8301, 0.8613], ["O", 0.3602, 0.126, 0.8416], ["O", 0.6383, 0.7957, 0.6656], ["O", 0.3705, 0.9772, 0.7573], ["O", 0.7831, 0.1983, 0.7649]]}, "definitions": "The barrier for holes is the channel's valence edge less the insulator's, and that for electrons is the insulator's conduction edge less the channel's. By our own rule, the glass's valence edge passes over one filled level for every 20 anions, which in oxides usually puts it 0.2 to 0.7 eV under the highest, and with nitrogen can put it further. Its conduction edge passes over up to as many empty levels that are spread over fewer than ten atoms.", "run_times": ["r²SCAN and HSE06 on the channel's crystal (4 atoms): 11 s on 16 vCPUs (Intel Xeon).", "melt, quench and vibrations of the glass with PET-MAD, 6 runs (110 atoms): 1,076 to 1,685 s each on 4 vCPUs (Intel Xeon).", "r²SCAN relaxation of the glass in the DFT code, 6 runs (110 atoms): 216 to 539 s each on 16 vCPUs (AMD EPYC).", "levels of the glass in the DFT code, once with HSE06 and twice with dielectric-dependent PBE0, 6 runs (110 atoms): 463 to 854 s each on 16 vCPUs (AMD EPYC, Intel Xeon).", "melt and quench of the insulator on the channel with PET-MAD, 10 runs (287 atoms): 1,019 to 2,301 s each on 16 vCPUs (AMD EPYC).", "r²SCAN relaxation of the stack in the DFT code, 10 runs (377 atoms): 368 to 725 s each on 16 vCPUs (AMD EPYC, Intel Xeon)."]}